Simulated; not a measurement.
{"formula": "Au4Ge2Bi3", "space_group": "P-1", "property": "Bader charges", "method": {"name": "r²SCAN, with Bader's analysis of the density", "program": "our DFT code", "known_error": "In our tests on over 100 crystals, our DFT code's and VASP's mean charges of an element differed by 0.01 e in the median, and by about 0.3 e at most, in perchlorates, where our DFT code's match a calculation with all the electrons."}, "notes": ["Sites are numbered by element in the order of the structure's list, and are given only where an element's atoms differ by 0.05 e or more.", "A Bader charge is not an oxidation state: in a salt it's usually smaller, and in an alloy it also counts how the atoms share the space.", "Our own script averages the atoms' charges, and gives any maximum of the density on a bond between two like atoms of a non-metal or metalloid to those atoms.", "Electrons between the atoms, as in an electride, count as an atom's unless the density has a maximum there.", "The values leave out spin–orbit coupling.", "The remaining notes are on the crystal's structure and ground state.", "The crystal's structure is within 0.1 Å of space group C2/m."], "structure": {"cell": {"a": 4.118, "b": 6.553, "c": 8.698, "alpha": 111.07, "beta": 90.2, "gamma": 108.35}, "sites": [["Au", "2i", 0.0754, 0.1485, 0.385], ["Au", "2i", 0.3083, 0.6172, 0.9262], ["Ge", "2i", 0.2954, 0.5917, 0.6247], ["Bi", "1a", 0, 0, 0], ["Bi", "2i", 0.3933, 0.7868, 0.2768]], "relaxed_in": "r²SCAN", "starting_structure": "a calculated one from the Alexandria database"}, "values": {"mean_charges_e": {"Au": -0.6, "Ge": 0.35, "Bi": 0.57}, "charges_of_unlike_sites_e": {"Au1": -0.65, "Au2": -0.56, "Bi1": 0.66, "Bi2": 0.53}, "mean_basin_volumes_Å3": {"Au": 23.8, "Ge": 17.5, "Bi": 25.3}}, "ground_state": {"method": "r²SCAN", "program": "our DFT code", "energy_above_hull_meV_per_atom": 77, "magnetic_order": "none"}, "run_times": {"this_property": ["Our DFT code, r²SCAN single point with Bader charges (9 atoms, 480 k-points): 17 s on 16 vCPUs (AMD EPYC)."]}}